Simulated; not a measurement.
{"formula": "Nb6Fe7", "space_group": "R-3m", "property": "vacancy", "of": {"defect": "Nb vacancy", "charge": 0}, "method": {"name": "r²SCAN supercell, relaxed in a fixed cell", "program": "dft", "known_error": "In 25 pure metals the vacancy's energy was 0.3 eV from the measured one on average and up to 1.1 eV off; no alloy or metallic compound was checked, and of magnetic compounds only two oxides, whose O vacancies were 0.3 and 0.9 eV too high."}, "notes": ["An element's sites are numbered in the order in which the structure lists them.", "The remaining notes are on the crystal's structure and ground state.", "r²SCAN can give a metal moments that are too large, or that the real one lacks, and can choose the wrong order."], "values": {"formation_energy_with_its_atom_put_in_its_element_eV": null, "element_as": null, "change_of_net_moment_muB": null}, "structure": {"cell": {"a": 4.924, "c": 26.894}, "sites": [["Nb", "6c", 0, 0, 0.1683], ["Nb", "6c", 0, 0, 0.3491], ["Nb", "6c", 0, 0, 0.4528], ["Fe", "3a", 0, 0, 0], ["Fe", "18h", 0.1673, 0.8327, 0.9252]], "relaxed_in": "r²SCAN", "starting_structure": "a calculated one from the Materials Project"}, "ground_state": {"method": "r²SCAN", "program": "dft", "energy_above_hull_meV_per_atom": 0, "magnetic_order": "antiferromagnetic"}, "notes_on_the_results": {"notes": ["Its energy isn't settled. It changes the moments of atoms over 5.3 Å away by up to 0.4 μB, so the supercell has left the crystal's magnetic state. In a supercell of 104 atoms that repeats every 9.8 Å, the calculation gave 2.35 eV for the vacancy on Nb3, against bcc Nb (space group Im-3m). A lone vacancy's energy in this crystal may be very different, so nothing here counts as a value. A learned potential (PET-OMat) gave DFT its first guess."]}, "run_times": {"this_property": ["The learned potential PET-OMat, relaxations of a supercell with a vacancy (103 atoms, 3 defect positions): 58 s on 16 vCPUs (Intel Xeon).", "r²SCAN relaxation in a fixed cell, 5 runs (16 k-points, spin-polarised): from 2.2 min (103 atoms, 4 steps) to 5.0 min (103 atoms, 9 steps) on 16 vCPUs (AMD EPYC), summing to 17 min.", "r²SCAN single point, 6 runs (spin-polarised): from 13 s (26 atoms, 64 k-points) to 7.5 min (103 atoms, 108 k-points) on 16 vCPUs (AMD EPYC), summing to 14 min.", "Together these used 8.5 vCPU-hours.", "Its runs, timed or not, include those on the perfect crystal, but not any shared ones behind its element's energy."]}}